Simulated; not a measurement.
{"title": "Al(CH₃)₂* → AlCH₃* + CH₃*, at neighbouring atoms of two dimers in one row (Ge–Al(CH₃)₂ and Ge–CH₃) on Ge(001)-2×1", "sort": "decomposition of an adsorbed fragment", "process": "epitaxy on Ge from the vapour, or its doping, pretreatment or contamination", "equation": "Al(CH₃)₂* → AlCH₃* + CH₃*", "surface": "Ge(001)-2×1: rows of dimers, eight to a cell. It is clean but for the reacting site. The site is neighbouring atoms of two dimers in one row (Ge and Ge), of which the first bears Al(CH₃)₂ and the second CH₃. In the equation, * marks a group on the surface.", "series": [{"series": "decomposition of an adsorbed fragment, as the site changes (reaction: Al(CH₃)₂* → AlCH₃* + CH₃*; crystal: Ge; face: (001)-2×1; cover of the other sites: none; other atom's group: CH₃)", "what_changes": "the site", "here": "at neighbouring atoms of two dimers in one row (Ge–Al(CH₃)₂ and Ge–CH₃)"}, {"series": "decomposition of an adsorbed fragment, as the crystal changes (reaction: Al(CH₃)₂* → AlCH₃* + CH₃*; face: (001)-2×1; cover of the other sites: none; site: neighbouring atoms of two dimers in one row; other atom's group: CH₃)", "what_changes": "the crystal", "here": "Ge, at neighbouring atoms of two dimers in one row (Ge–Al(CH₃)₂ and Ge–CH₃)"}, {"series": "decomposition of an adsorbed fragment, as the reaction changes (crystal: Ge; face: (001)-2×1; cover of the other sites: none; site: neighbouring atoms of two dimers in one row; other atom's group: CH₃)", "what_changes": "the reaction", "here": "Al(CH₃)₂* → AlCH₃* + CH₃*, at neighbouring atoms of two dimers in one row (Ge–Al(CH₃)₂ and Ge–CH₃)"}], "method": {"slab": "The slab has 7 atomic layers, and was built at the bulk's r²SCAN+rVV10 lattice constants. Its lowest two layers are held, as is the underside's ending of H. The top's reconstruction and cover were chosen, and weren't tested against others. For this record DFT relaxed all but the 64 held atoms of the slab's 157 (AlGe₁₁₂C₃H₄₁), in a periodic cell of 16.00 by 16.00 Å at 90° (2.56 nm²) that is 27.5 Å high.", "dft": "Plane-wave PAW DFT in our DFT code, with a cutoff of 510 eV (around which the plane waves fade out), the single k-point (0.25, 0.25), Gaussian smearing of 0.02 eV and a dipole correction. Structures were converged on r²SCAN+rVV10's own forces, to 0.03 eV/Å unless a doubt says otherwise, by our optimiser, in which a learned potential only chooses the next point. Each energy is then a single point with a search for lower electronic states, magnetic ones included. The values in HSE06-D3(BJ), rev-vdW-DF2 and RPBE are such single points on r²SCAN+rVV10's structures, and not those methods' own minima or saddles. RPBE has no dispersion term, so can put a state that dispersion binds, as it does a large adsorbed molecule, far too high.", "search": "Paths were searched with the potential PET-MAD (PET-MAD-S 1.6, learned from r²SCAN without spin), with D3(BJ) added. From 7 choices of reacting atoms it relaxed 109 poses with the bonds half made, tried to climb from 16 of them to saddles, and drove the bonds from 10 other starts, and found 11 paths, repeats included. The choices were of these sorts: the group's CH₃ moves to a surface Ge atom that is bonded to its site, and its Al atom bonds to a surface Ge atom that is bonded to its site; the group's CH₃ moves to a surface Ge atom that is bonded to its site, and its Al atom bonds to a surface Ge atom that is two bonds from its site; the group's CH₃ moves to a surface Ge atom that is two bonds from its site, and its Al atom bonds to a surface Ge atom that is bonded to its site; the group's CH₃ moves to a surface Ge atom that is three or more bonds from its site, and its Al atom bonds to a surface Ge atom that is bonded to its site; the group's CH₃ moves to a surface Ge atom that is three or more bonds from its site, and its Al atom bonds to a surface Ge atom that is two bonds from its site. 6 of the lowest paths were then tried in DFT. The record gives one that runs downhill from the gas if there is one, and otherwise the lowest, preferring those without side reactions. Each saddle has a negative curvature in DFT, and was followed down on both sides. A lower path, or another reaction altogether, may exist.", "zero_point_terms": "They are harmonic, from the vibrations of 16 atoms at and around the reacting bonds, with all the others held. Each is for r²SCAN+rVV10's own states, and needn't suit a method whose value is between others.", "warnings": "The optimiser's points go through the program's interface for dynamics, which can warn of a trajectory's energy whenever the search jumps to an unrelated structure. A real change of electronic state at a given structure shows against its single point, and is then listed as a doubt."}, "known_errors": ["This sort of step missed our check against measurements. Against a barrier that we estimated from the measured lifetime of SiH₃ on Si(001) and an assumed prefactor, with zero-point terms added and the lowest of our mechanisms, r²SCAN+rVV10 was 0.34 eV too low (36% of its size). On the same structures the error was 0.34 eV (37%) in HSE06-D3(BJ), 0.53 eV (56%) in rev-vdW-DF2, 0.40 eV (43%) in RPBE.", "In 94 random steps of this kind, a second search with two to four times the tries found a path more than 0.1 eV lower, or one with no barrier, in 6, where barriers averaged 1.0 eV. Six slower ones hadn't ended, and neither search can find a mechanism that wasn't among its routes.", "On our structures, mostly of non-metals, VASP's single points repeated 133 of r²SCAN+rVV10's barriers to 0.008 eV on average (1% of their mean size), and 159 reaction energies to 0.012 eV (1%). A finer k-mesh moved such values by under 0.01 eV on average (under 1%), and by 0.17 eV at most.", "Energies are electronic ones, extrapolated to no smearing, with no zero-point, thermal or entropy terms and no spin–orbit coupling. They hold for this slab and coverage, and the slab's size wasn't varied for this case."], "doubts": ["Some of these results are doubtful; see the notes after them."], "reacting_bonds": {"site_and_mechanism": "the group's CH₃ moves to a surface Ge atom that is three or more bonds from its site, and its Al atom bonds to a surface Ge atom that is bonded to its site", "bonds_to_form": ["C154–Ge8", "Al149–Ge12"], "bonds_to_break": ["Al149–C154"]}, "outcome": "Two saddles were found on the path.", "values": [{"quantity": "barrier", "definition": "The energy of saddle 2 less that of intermediate 1. It's the path's largest rise from a minimum to a later saddle.", "eV": {"r²SCAN+rVV10": 0.71, "HSE06-D3(BJ)": 0.74, "rev-vdW-DF2": 0.62, "RPBE": 0.67}, "agreement": "The slab's 3 methods with dispersion span 0.12 eV, or 17% of r²SCAN+rVV10's value.", "zero_point_term_to_add_eV": {"r²SCAN+rVV10": -0.03}}, {"quantity": "reverse barrier"}, {"quantity": "reaction energy", "definition": "The energy of the path's end less that of the surface before the step. It's negative where the step releases energy. The product is the minimum in which this path ends, and may not be the lowest.", "eV": null, "withheld_because": ["The path's end isn't the equation's product, since Al149–C154 formed again as it relaxed."]}, {"quantity": "reaction energy to the lowest product found"}], "notes": ["Where two minima follow each other on the path, the saddle between them wasn't located. They can differ in conformation or in bonding."], "states": {"about": "All of these are r²SCAN+rVV10's, unless a key names another method. An atom's number is its place in the cell, and a bonded neighbour is any atom within about 1.3 times the sum of the covalent radii, which at a saddle can be a mere contact. Energies count from the surface before the step, with any arriving gas far away. An imaginary wavenumber is from DFT's curvature along a direction that the optimiser's model gave, so its size is a lower limit. Bader's charges are left out where their basins were doubtful, and on a slab with covalent bonds between like atoms, where their signs can mislead. Löwdin's are on another scale, and are too positive by the electrons that their orbitals miss, as their mean shows. A slab's gap and edges are those of the whole thin slab at its k-points, surface states and underside included, so they aren't the material's own. Those points omit Γ, so they can overstate even the slab's gap, and serve only to compare states. The dipole is the whole cell's, and is positive where its positive end is on top.", "in_order": [{"state": "the surface before the step", "is": "a minimum", "energy_eV": 0.0, "lengths_Å": {"C154–Ge8": 4.51, "Al149–Ge12": 4.26, "Al149–C154": 1.96}, "bonded_neighbours_Å": {"Ge8": "Ge24 2.43, Ge20 2.43, Ge7 2.48", "Ge12": "Ge28 2.43, Ge24 2.44, Ge11 2.49", "Al149": "C154 1.96, C150 1.96, Ge11 2.63, Ge7 2.66", "C154": "H157 1.09, H156 1.09, H155 1.09, Al149 1.96"}, "loewdin_charges_e": {"Ge8": 0.21, "Ge12": 0.2, "Al149": 0.82, "C154": -0.84, "mean of all atoms": 0.03}, "gap_eV": {"r²SCAN+rVV10": 0.66, "HSE06-D3(BJ)": 0.99}, "band_edges_from_the_vacuum_eV": {"r²SCAN+rVV10": {"highest_filled": -4.97, "lowest_empty": -4.32}, "HSE06-D3(BJ)": {"highest_filled": -5.08, "lowest_empty": -4.09}}, "dipole_e_Å": 0.0}, {"state": "the path's start", "is": "a minimum", "energy_eV": 0.39, "lengths_Å": {"C154–Ge8": 5.03, "Al149–Ge12": 4.95, "Al149–C154": 1.95}, "other_bonds_since_the_reactants": "Ge11–Al149 parted"}, {"state": "saddle 1", "is": "a saddle", "energy_eV": 0.6, "lengths_Å": {"C154–Ge8": 3.68, "Al149–Ge12": 3.23, "Al149–C154": 1.95}, "angles_deg": {"Al149–C154–Ge8": 69, "C154–Al149–Ge12": 92}, "imaginary_wavenumber_per_cm": 42, "bonded_neighbours_Å": {"Ge8": "Ge20 2.42, Ge24 2.42, Ge7 2.51", "Ge12": "Ge11 2.50, Ge24 2.51, Ge28 2.61", "Al149": "C154 1.95, C150 1.96, Ge7 2.56", "C154": "H157 1.09, H156 1.09, H155 1.10, Al149 1.95"}, "loewdin_charges_e": {"Ge8": 0.19, "Ge12": -0.15, "Al149": 0.88, "C154": -0.84, "mean of all atoms": 0.03}, "gap_eV": {"r²SCAN+rVV10": 0.59, "HSE06-D3(BJ)": 0.92}, "dipole_e_Å": 0.14, "other_bonds_since_the_reactants": "Ge11–Al149 parted"}, {"state": "intermediate 1", "is": "a minimum", "energy_eV": -0.2, "lengths_Å": {"C154–Ge8": 7.03, "Al149–Ge12": 2.71, "Al149–C154": 1.96}, "bonded_neighbours_Å": {"Ge8": "Ge20 2.45, Ge24 2.46, Ge7 2.53", "Ge12": "Ge11 2.48, Ge24 2.51, Ge28 2.51, Al149 2.71", "Al149": "C154 1.96, C150 1.96, Ge16 2.60, Ge12 2.71", "C154": "H156 1.09, H157 1.09, H155 1.10, Al149 1.96"}, "loewdin_charges_e": {"Ge8": 0.21, "Ge12": -0.13, "Al149": 0.81, "C154": -0.83, "mean of all atoms": 0.03}, "gap_eV": {"r²SCAN+rVV10": 0.7, "HSE06-D3(BJ)": 1.06}, "dipole_e_Å": 0.0, "other_bonds_since_the_reactants": "Ge16–Al149 formed, and Ge7–Al149 and Ge11–Al149 parted"}, {"state": "intermediate 2", "is": "a minimum", "energy_eV": 0.23, "lengths_Å": {"C154–Ge8": 5.05, "Al149–Ge12": 2.44, "Al149–C154": 1.95}, "other_bonds_since_the_reactants": "Ge24–Al149 formed, and Ge7–Al149 and Ge11–Al149 parted"}, {"state": "saddle 2", "is": "a saddle", "energy_eV": 0.52, "lengths_Å": {"C154–Ge8": 2.61, "Al149–Ge12": 2.51, "Al149–C154": 2.03}, "angles_deg": {"Al149–C154–Ge8": 72, "C154–Al149–Ge12": 120}, "imaginary_wavenumber_per_cm": 60, "bonded_neighbours_Å": {"Ge8": "Ge24 2.46, Ge20 2.50, Ge7 2.64, Al149 2.76", "Ge12": "Ge24 2.48, Ge11 2.50, Ge28 2.55, Al149 2.51", "Al149": "C150 1.95, C154 2.03, Ge12 2.51, Ge8 2.76", "C154": "H155 1.09, H156 1.09, H157 1.10, Al149 2.03"}, "loewdin_charges_e": {"Ge8": 0.18, "Ge12": -0.17, "Al149": 0.84, "C154": -0.79, "mean of all atoms": 0.03}, "gap_eV": {"r²SCAN+rVV10": 0.63, "HSE06-D3(BJ)": 0.97}, "dipole_e_Å": 0.23, "other_bonds_since_the_reactants": "Ge7–Al149 and Ge11–Al149 parted"}, {"state": "the path's end", "is": "a minimum", "lengths_Å": {"C154–Ge8": 2.11, "Al149–Ge12": 2.54, "Al149–C154": 2.34}, "bonded_neighbours_Å": {"Ge8": "C154 2.11, Ge24 2.45, Ge20 2.50, Ge7 2.70, Al149 2.59", "Ge12": "Ge24 2.49, Ge11 2.49, Ge28 2.60, Al149 2.54", "Al149": "C150 1.94, C154 2.34, Ge12 2.54, Ge8 2.59, Ge7 2.86", "C154": "H155 1.09, H156 1.09, H157 1.11, Ge8 2.11, Al149 2.34"}, "loewdin_charges_e": {"Ge8": 0.17, "Ge12": -0.18, "Al149": 0.79, "C154": -0.69, "mean of all atoms": 0.03}, "gap_eV": {"r²SCAN+rVV10": 0.65, "HSE06-D3(BJ)": 0.99}, "dipole_e_Å": 0.26, "other_bonds_since_the_reactants": "Ge8–Al149 formed, and Ge11–Al149 parted"}]}, "structures": {"about": "Positions in Å of the reacting groups and the atoms that hold them, with the vacuum along +z. The slab is periodic in its plane, so two bonded atoms may be printed a cell apart. The minima and saddles are r²SCAN+rVV10's.", "the path's start": "Ge7 8.84 3.89 15.44; Ge8 11.25 4.00 14.88; Ge11 9.08 8.00 14.92; Ge12 11.45 8.08 15.71; Ge20 11.95 1.81 14.10; Ge23 8.08 5.92 14.08; Ge24 11.96 6.20 14.11; Ge28 11.88 10.08 14.19; Al149 7.58 5.28 17.00; C150 5.70 4.76 17.15; C154 8.45 6.59 18.15; H155 8.32 6.25 19.19; H156 9.52 6.71 17.97; H157 7.98 7.57 18.09", "saddle 1": "Ge7 8.78 4.11 15.48; Ge8 11.18 3.95 14.78; Ge11 8.98 8.00 14.84; Ge12 11.33 7.92 15.68; Ge20 11.97 1.77 14.12; Ge23 8.09 5.93 13.95; Ge24 11.93 6.13 14.02; Ge28 11.84 10.03 14.24; Al149 9.55 5.76 17.29; C150 8.13 6.92 17.97; C154 11.10 5.12 18.27; H155 10.85 4.21 18.83; H156 11.95 4.87 17.63; H157 11.45 5.88 18.98", "saddle 2": "Ge7 8.61 4.07 15.78; Ge8 11.14 4.06 15.03; Ge11 8.93 7.99 14.81; Ge12 11.35 7.96 15.40; Ge20 11.92 1.86 14.13; Ge23 8.08 5.84 14.07; Ge24 11.90 6.09 13.87; Ge28 11.91 10.15 14.21; Al149 10.95 6.03 16.96; C150 9.72 6.26 18.45; C154 12.40 4.64 17.24; H155 12.06 4.06 18.10; H156 12.97 3.97 16.60; H157 13.16 5.37 17.57", "the path's end": "Ge7 8.68 4.14 15.76; Ge8 11.31 4.04 15.13; Ge11 8.91 8.00 14.76; Ge12 11.31 7.90 15.42; Ge20 11.90 1.84 14.11; Ge23 8.09 5.86 14.01; Ge24 11.89 6.05 13.86; Ge28 11.89 10.14 14.24; Al149 10.67 5.89 16.83; C150 10.11 5.91 18.70; C154 12.40 4.32 16.92; H155 12.08 3.63 17.70; H156 13.37 4.00 16.53; H157 12.65 5.29 17.39"}, "notes_on_the_results": {"doubts": ["As relaxed, the path's start differs from the surface as it was built and described: it has gained 1 Ge–Al bond and has lost 1 Ge–Al bond.", "As relaxed, the surface differs from the surface as it was built and described: it has gained 1 Ge–Al bond.", "Intermediate 2 lies 0.43 eV above intermediate 1. No path up to it was converged, so a higher saddle may lie there."]}, "run_times": ["relaxations with the learned potential PET-MAD and D3(BJ) (157 atoms): 161 s on 8 vCPUs (AMD EPYC).", "r²SCAN+rVV10 relaxation in our DFT code, with the learned potential PET-MAD choosing the steps, 13 runs (157 to 160 atoms): 147 to 3,797 s each on 16 vCPUs (AMD EPYC, Intel Xeon).", "r²SCAN+rVV10 single point in our DFT code, with a search for lower electronic states, 15 runs (157 atoms): 299 to 1,696 s each on 16 vCPUs (AMD EPYC, AMD EPYC 9755, Intel Xeon, Intel Xeon 6975P-C).", "search for the step's paths with the learned potential PET-MAD and D3(BJ) (157 atoms): 2,989 s on 16 vCPUs (Intel Xeon).", "r²SCAN+rVV10 search for saddles and their ends in our DFT code, with the learned potential PET-MAD choosing the steps (157 atoms): 6,137 s on 16 vCPUs (AMD EPYC).", "rev-vdW-DF2 single point in our DFT code, with a search for lower electronic states, 2 runs (157 atoms): 263 to 707 s each on 16 vCPUs (Intel Xeon).", "RPBE single point in our DFT code, with a search for lower electronic states, 2 runs (157 atoms): 187 to 513 s each on 16 vCPUs (AMD EPYC, Intel Xeon).", "HSE06-D3(BJ) single point in our DFT code, with a search for lower electronic states, 2 runs (157 atoms): 42 to 53 s each on one H100.", "rev-vdW-DF2 single points on 4 structures in our DFT code, with a search for lower electronic states (157 atoms): 2,569 s on 16 vCPUs (Intel Xeon Platinum 8259CL).", "RPBE single points on 4 structures in our DFT code, with a search for lower electronic states (157 atoms): 1,917 s on 16 vCPUs (Intel Xeon).", "HSE06-D3(BJ) single points on 4 structures in our DFT code, with a search for lower electronic states (157 atoms): 182 s on one H100.", "r²SCAN+rVV10 force constants by finite differences in our DFT code, 5 runs (157 atoms): 3,229 to 7,142 s each on 16 vCPUs (AMD EPYC, Intel Xeon, Intel Xeon 6975P-C).", "search for the lowest product with the learned potential PET-MAD and D3(BJ) (157 atoms): 622 s on 16 vCPUs (AMD EPYC)."]}